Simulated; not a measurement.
{"formula": "Ba2AgCuTe2F2", "space_group": "P-4m2", "property": "relaxed structure and formation energy", "method": {"name": "r²SCAN", "program": "dft", "known_error": "On compounds other than oxides and halides in our tests, it missed measured formation enthalpies by 0.06 eV per atom and volumes by 1.6% on average. Its competing phases and elements may have used any of our builds. Put on one zero, their energies agreed within 0.13 meV per atom in nine of ten, but about one magnetic run in fifty ended in another state."}, "notes": ["A learned potential took the relaxation's first steps, and DFT finished it. No distortion of lower symmetry was looked for, except any that an order of spins or orbitals brings, so the crystal may be unstable against one.", "The values with spin–orbit coupling rest on a further run, with no atom moved. All the others leave it out.", "The hull is built from a list of measured and predicted phases of these elements, in the same method. Most of those were relaxed by a learned potential and then loosely by DFT, which in a few left the potential's cell as it was.", "In our tests the cohesive energies of 22 transition metals missed by 0.4 eV per atom on average, and a compound carries its elements' errors in proportion.", "A label such as F1 counts that element's sites, in the structure's order.", "Our list of phases has no other structure of this formula, so none was compared.", "r²SCAN puts Cu's and Ag's filled d levels too high, so such a compound's gap is typically 0.6 to 1.1 eV too narrow, and can close.", "With spin–orbit coupling a gap in r²SCAN is usually too narrow, so it needn't be nearer the real one than the gap without."], "caution": "Some of these results are doubtful; see the notes after them.", "structure": {"cell": {"a": 4.499, "c": 9.533}, "sites": [["Ag", "1a", 0, 0, 0], ["Ba", "2g", 0, 0.5, 0.3493], ["Cu", "1b", 0.5, 0.5, 0], ["Te", "2g", 0, 0.5, 0.826], ["F", "1c", 0.5, 0.5, 0.5], ["F", "1d", 0, 0, 0.5]], "relaxed_in": "r²SCAN", "before_relaxation": {"source": "a calculated one from the Open Quantum Materials Database", "space_group": "P-4m2", "cell": {"a": 4.512, "c": 9.438}, "sites": [["Ag", "1a", 0, 0, 0], ["Ba", "2g", 0, 0.5, 0.3467], ["Cu", "1b", 0.5, 0.5, 0], ["Te", "2g", 0, 0.5, 0.8248], ["F", "1c", 0.5, 0.5, 0.5], ["F", "1d", 0, 0, 0.5]]}}, "values": {"formation_energy_eV_per_atom": -2.146, "energy_above_hull_meV_per_atom": 22, "cohesive_energy_eV_per_atom": 4.29, "band_gap_eV": 1.77, "gap_is_direct": true, "least_direct_gap_eV": 1.77, "density_g_per_cm3": 6.36, "volume_Å3_per_atom": 24.12, "magnetic_order": "none", "formation_energy_with_spin_orbit_eV_per_atom": -2.142, "band_gap_with_spin_orbit_eV": 1.6, "least_direct_gap_with_spin_orbit_eV": 1.6, "dimensions_of_bonding": 3, "is_polar": false, "nearest_neighbours_Å": {"Ba–F": 2.67, "Ag–Te": 2.8, "Cu–Te": 2.8}, "neighbours": {"Ag": "4 Te at 2.80 Å and 4 Cu at 3.18 Å [AgTe₄ tetrahedron]", "Ba": "4 F at 2.67 Å and 4 Te at 3.59 Å [BaF₄Te₄ square antiprism]", "Cu": "4 Te at 2.80 Å and 4 Ag at 3.18 Å [CuTe₄ tetrahedron]", "Te": "2 Ag at 2.80 Å, 2 Cu at 2.80 Å and 4 Ba at 3.59 Å", "F1": "4 Ba at 2.67 Å", "F2": "4 Ba at 2.67 Å"}, "lowest_mixture_of_other_formulas": [{"formula": "BaAgTeF", "space_group": "P4/nmm", "share_of_atoms": 0.5, "formation_energy_eV_per_atom": -2.196, "structure_is_from": "the Materials Project"}, {"formula": "BaCuTeF", "space_group": "P4/nmm", "share_of_atoms": 0.5, "formation_energy_eV_per_atom": -2.14, "structure_is_from": "the Materials Project"}], "energy_above_that_mixture_meV_per_atom": 22}, "notes_on_the_results": {"notes": ["In a separate calculation of its elastic constants at 0 K, a strain lowered the structure's energy, so it came out mechanically unstable. These values are for it undistorted.", "Through its 4 Te, Ag shares edges with 4 Ba and 4 Cu, and corners with 4 Ag (Ag–Te–Ag 107°) and 8 Ba. Through its 4 Te and 4 F, Ba shares faces with 4 Ba, edges with 2 Ag, 4 Ba and 2 Cu, and corners with 4 Ag, 4 Ba and 4 Cu. Through its 4 Te, Cu shares edges with 4 Ag and 4 Ba, and corners with 8 Ba and 4 Cu (Cu–Te–Cu 107°).", "The formation energy is relative to fcc Ag, bcc Ba, fcc Cu, trigonal Te and F₂ molecules.", "No moments survive from a start with parallel spins.", "The band gap is direct, at Γ."]}, "run_times": {"relaxation_and_ground_state": ["The learned potential PET-MAD, first guess at the structure, which DFT may not use (8 atoms): 10 s on 4 vCPUs (Intel Xeon).", "r²SCAN single point, 3 runs (8 atoms): from 9 s (32 k-points) to 18 s (196 k-points) on 4 vCPUs (AMD EPYC), summing to 45 s.", "r²SCAN relaxation (8 atoms, 75 k-points, 6 steps): 21 s on 4 vCPUs (AMD EPYC).", "r²SCAN single point with band energies, 2 runs (8 atoms, 75 k-points): 14 s (bands at 3 k-points) and 25 s (bands at 58 k-points) on 4 vCPUs (AMD EPYC).", "r²SCAN+SOC single point with band energies (8 atoms, 32 k-points, bands at 9 k-points): 30 s on 4 vCPUs (AMD EPYC).", "r²SCAN+SOC single point with band energies (8 atoms, 32 k-points, with a search for the band edges over many further k-points): 11 s on 16 vCPUs (AMD EPYC).", "Together these used 13 vCPU-minutes."]}}